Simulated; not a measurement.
{"pair": "Mg–As", "atomic_numbers": [12, 33], "series": ["Short-range repulsion between Mg and another atom", "Short-range repulsion between As and another atom"], "about": "The energy of two neutral atoms as they're pushed together, over that of the separate atoms in the same method. It sets how an ion scatters and slows in plasma etching, sputtering and implantation. Each value is that of the lowest electronic state found with the nuclei at rest. A real collision can be too fast to stay in that state, and can eject electrons, and in a solid the neighbours change the last few eV.", "method": "All-electron calculations in PySCF, spin-unrestricted, with scalar relativity (spin-free X2C), Gaussian nuclei, density fitting and no spin–orbit coupling. The basis is Dyall's uncontracted all-electron triple-zeta one, to which we added even-tempered diffuse functions, and d and f functions in its gaps. It has no counterpoise correction. Of the functionals, r²SCAN is the main one, and only ωB97M-V has a term for dispersion.", "search": "At each distance r²SCAN searched the spins and the numbers of filled σ, π, δ and φ orbitals, in the like double-zeta basis, with real orbitals and the symmetry C2v. It moved one electron at a time, tried the neighbouring distances' configurations and orbitals, and tried opposite spins on the two atoms. The other methods ranked up to twelve of its configurations within 2 eV of its lowest, in that basis. Its own lowest few and each of theirs were then run in the triple-zeta basis, where each method gives its lowest. They all start from r²SCAN's orbitals, so they can miss a state that it puts higher or lacks, as where Hartree–Fock would part the two spins further, or slide into another of the same symmetry. No solution's stability was tested, so one may be a saddle point, and too high. For each free atom, up to eight within 2 eV were run in every method. A d-block atom was also run from every high-spin filling of its s and d orbitals, and of their hybrids. Under about 100 eV, Hartree–Fock then made a like search of its own for the pair, and gives the lower of its two results. MP2 and CCSD(T) weren't run on that search's states.", "correlated_methods": "CCSD(T) is unrestricted MP2 in the triple-zeta basis, plus the difference between CCSD(T) and MP2 in the double-zeta one, without its highest empty orbitals. For the pair it's the lowest over the configurations that are lowest in r²SCAN, ωB97M-V or MP2. A run with an amplitude over 0.6 has broken down, and isn't counted, for the pair or for an atom. CCSD(T) also needs the same Hartree–Fock determinant in both bases. So under 100 eV it isn't given where a jump in the difference between their MP2 correlation energies suggests otherwise, as at about 0.2% of points. MP2 and CCSD(T) correlate the outer 33 of the 45 electrons, and are given only at distances where a gap still lies between those and the rest. In MP2 tests of four heavy pairs that freeze shallow shells, that raised the repulsion by up to 4% at 20 to 110 eV, and by up to 16% at a few eV.", "formulas": "ZBL, Kr–C and Molière aren't calculations of this pair. They're the general screened Coulomb formulas that simulators of sputtering and implantation use, with the last two on Firsov's screening length, as in SDTrimSP's manual (Mutzke et al., report IPP 2019-02).", "numerical_checks": "A sample of 89 pairs was searched again, about twice as widely. Atoms with open d shells are the hardest to search, and there is one such atom in 39 of those pairs, and two in 14. Of the sample's 1845 distances, the second search was over 0.05 eV lower at 5 (at worst by 0.08 eV, for Mg–La at 2.2 Å, or 4% of its energy of 2.11 eV), and the first at 4 (at worst by 0.12 eV, for Br–Zr at 2 Å, or 7.1% of its energy of -1.67 eV). At 24 test geometries of 12 pairs, a much finer grid, exact integrals on the same density, and dropping fewer nearly dependent functions each moved r²SCAN's repulsion by at most 0.004 eV, and at most 0.7%.", "lab_check": "This sort of pair hasn't been checked against measurements, which we have only for pairs of noble gases. Pairs of noble gases missed our check against 26 curves of 14 pairs, which were fitted to the scattering of fast beams between 1954 and 1974, and mostly come from one review (Leonas, Sov. Phys. Usp. 15, 266 (1973)). At the middles of those curves, from 0.4 to 78 eV, r²SCAN's closest approach is off by a mean 5.4% (the mark was 5%, the signed mean is +3.7% and the worst 13%), CCSD(T)'s by 5.4% and the ZBL formula's by 9.7%. In its changes between pairs, of a mean 0.61 Å, r²SCAN is off by 21% (the mark was a third), with the right sign in 219 of the 222 over 0.1 Å.", "doubts": ["Some of these results are doubtful; see the notes after them."], "free_atoms_in_r²SCAN": {"Mg": {"spin": 0, "highest_filled_level_eV": -4.82}, "As": {"spin": 3, "highest_filled_level_eV": -6.31}}, "energies_eV": [{"distance_Å": 0.2, "r²SCAN": 7590.8, "LDA": 7576.4, "PBE0": 7588.3, "ωB97M-V": 7592.2, "Hartree–Fock": 7595.9, "MP2": 7592.7, "CCSD(T)": 7592.4, "ZBL": 7503.8, "Kr–C": 7586.4, "Molière": 7336.8}, {"distance_Å": 0.25, "r²SCAN": 4782.2, "LDA": 4770.2, "PBE0": 4780.4, "ωB97M-V": 4783.5, "Hartree–Fock": 4789.2, "MP2": 4784.6, "CCSD(T)": 4784.6, "ZBL": 4674.9, "Kr–C": 4783.8, "Molière": 4704.0}, {"distance_Å": 0.3, "r²SCAN": 3131.3, "LDA": 3121.4, "PBE0": 3130.2, "ωB97M-V": 3132.7, "Hartree–Fock": 3138.9, "MP2": 3133.0, "CCSD(T)": 3133.5, "ZBL": 3079.4, "Kr–C": 3190.7, "Molière": 3218.0}, {"distance_Å": 0.35, "r²SCAN": 2122.3, "LDA": 2113.6, "PBE0": 2121.3, "ωB97M-V": 2123.4, "Hartree–Fock": 2129.0, "MP2": 2123.6, "CCSD(T)": 2123.9, "ZBL": 2113.6, "Kr–C": 2214.1, "Molière": 2304.7}, {"distance_Å": 0.4, "r²SCAN": 1484.6, "LDA": 1477.2, "PBE0": 1483.7, "ωB97M-V": 1485.5, "Hartree–Fock": 1489.4, "MP2": 1485.6, "CCSD(T)": 1485.7, "ZBL": 1498.2, "Kr–C": 1582.8, "Molière": 1706.4}, {"distance_Å": 0.45, "r²SCAN": 1072.8, "LDA": 1066.3, "PBE0": 1071.9, "ωB97M-V": 1073.7, "Hartree–Fock": 1076.7, "MP2": 1073.6, "CCSD(T)": 1073.6, "ZBL": 1089.9, "Kr–C": 1158.6, "Molière": 1294.6}, {"distance_Å": 0.5, "r²SCAN": 799.4, "LDA": 793.6, "PBE0": 798.7, "ωB97M-V": 800.2, "Hartree–Fock": 803.3, "MP2": 800.2, "CCSD(T)": 800.2, "ZBL": 810.0, "Kr–C": 864.8, "Molière": 1000.4}, {"distance_Å": 0.6, "r²SCAN": 470.0, "LDA": 465.1, "PBE0": 469.8, "ωB97M-V": 470.9, "Hartree–Fock": 475.2, "MP2": 470.7, "CCSD(T)": 471.3, "ZBL": 470.8, "Kr–C": 505.0, "Molière": 621.1}, {"distance_Å": 0.7, "r²SCAN": 276.1, "LDA": 272.6, "PBE0": 276.2, "ωB97M-V": 276.9, "Hartree–Fock": 279.9, "MP2": 276.5, "CCSD(T)": 276.9, "ZBL": 288.1, "Kr–C": 309.9, "Molière": 399.6}, {"distance_Å": 0.8, "r²SCAN": 163.9, "LDA": 161.5, "PBE0": 164.2, "ωB97M-V": 164.7, "Hartree–Fock": 166.6, "MP2": 164.2, "CCSD(T)": 164.4, "ZBL": 183.3, "Kr–C": 197.5, "Molière": 263.3}, {"distance_Å": 0.9, "r²SCAN": 101.1, "LDA": 99.24, "PBE0": 101.5, "ωB97M-V": 101.9, "Hartree–Fock": 103.4, "MP2": 101.4, "CCSD(T)": 101.6, "ZBL": 120.1, "Kr–C": 129.7, "Molière": 176.4}, {"distance_Å": 1.0, "r²SCAN": 65.19, "LDA": 63.65, "PBE0": 65.59, "ωB97M-V": 65.86, "Hartree–Fock": 67.39, "MP2": 65.53, "CCSD(T)": 65.69, "ZBL": 80.56, "Kr–C": 87.21, "Molière": 119.8}, {"distance_Å": 1.1, "r²SCAN": 43.71, "LDA": 42.39, "PBE0": 44.1, "ωB97M-V": 44.31, "Hartree–Fock": 45.88, "MP2": 44.1, "CCSD(T)": 44.26, "ZBL": 55.14, "Kr–C": 59.71, "Molière": 82.19}, {"distance_Å": 1.2, "r²SCAN": 30.18, "LDA": 29.02, "PBE0": 30.55, "ωB97M-V": 30.72, "Hartree–Fock": 32.34, "MP2": 30.61, "CCSD(T)": 30.76, "ZBL": 38.4, "Kr–C": 41.48, "Molière": 56.86}, {"distance_Å": 1.3, "r²SCAN": 21.2, "LDA": 20.14, "PBE0": 21.55, "ωB97M-V": 21.69, "Hartree–Fock": 23.37, "MP2": 21.65, "CCSD(T)": 21.8, "ZBL": 27.16, "Kr–C": 29.15, "Molière": 39.62}, {"distance_Å": 1.4, "r²SCAN": 14.98, "LDA": 14.01, "PBE0": 15.3, "ωB97M-V": 15.44, "Hartree–Fock": 17.14, "MP2": 15.44, "CCSD(T)": 15.58, "ZBL": 19.48, "Kr–C": 20.68, "Molière": 27.77}, {"distance_Å": 1.5, "r²SCAN": 10.56, "LDA": 9.656, "PBE0": 10.85, "ωB97M-V": 11.0, "Hartree–Fock": 12.68, "MP2": 11.02, "CCSD(T)": 11.16, "ZBL": 14.15, "Kr–C": 14.78, "Molière": 19.56}, {"distance_Å": 1.6, "r²SCAN": 7.109, "LDA": 6.179, "PBE0": 7.318, "ωB97M-V": 7.489, "Hartree–Fock": 9.296, "MP2": 7.528, "CCSD(T)": 7.568, "ZBL": 10.4, "Kr–C": 10.63, "Molière": 13.84}, {"distance_Å": 1.8, "r²SCAN": 2.655, "LDA": 1.895, "PBE0": 2.86, "ωB97M-V": 3.05, "Hartree–Fock": 4.649, "MP2": 3.069, "CCSD(T)": 3.103, "ZBL": 5.809, "Kr–C": 5.577, "Molière": 7.009}, {"distance_Å": 2.0, "r²SCAN": 0.499, "LDA": -0.131, "PBE0": 0.707, "ωB97M-V": 0.916, "Hartree–Fock": 2.034, "MP2": 0.93, "CCSD(T)": 0.939, "ZBL": 3.369, "Kr–C": 2.971, "Molière": 3.594}, {"distance_Å": 2.2, "r²SCAN": -0.368, "LDA": -0.912, "PBE0": -0.162, "ωB97M-V": 0.062, "Hartree–Fock": 0.594, "MP2": 0.242, "CCSD(T)": 0.14, "ZBL": 2.017, "Kr–C": 1.601, "Molière": 1.861}, {"distance_Å": 2.4, "r²SCAN": -0.745, "LDA": -1.048, "PBE0": -0.581, "ωB97M-V": -0.303, "Hartree–Fock": -0.014, "MP2": -0.284, "CCSD(T)": -0.239, "ZBL": 1.239, "Kr–C": 0.871, "Molière": 0.972}], "closest_approach": {"about": "The turning point of a head-on collision with that energy in the centre-of-mass frame, by interpolating each method's energies.", "values": [{"energy_eV": 1, "distance_Å": {"r²SCAN": 1.935, "LDA": 1.869, "PBE0": 1.959, "ωB97M-V": 1.987, "Hartree–Fock": 2.13, "MP2": 1.988, "CCSD(T)": 1.99, "ZBL": 2.491, "Kr–C": 2.354, "Molière": 2.391}, "formulas'_errors_in_%_of_r²SCAN's_distance": {"ZBL": 28.7, "Kr–C": 21.7, "Molière": 23.6}, "of_the_methods_but_Hartree–Fock": {"spread_in_%_of_r²SCAN's_distance": 6.3, "against_ZBL": "all stop the atoms closer together"}}, {"energy_eV": 3, "distance_Å": {"r²SCAN": 1.778, "LDA": 1.733, "PBE0": 1.791, "ωB97M-V": 1.803, "Hartree–Fock": 1.913, "MP2": 1.805, "CCSD(T)": 1.807, "ZBL": 2.044, "Kr–C": 1.997, "Molière": 2.055}, "formulas'_errors_in_%_of_r²SCAN's_distance": {"ZBL": 15.0, "Kr–C": 12.3, "Molière": 15.5}, "of_the_methods_but_Hartree–Fock": {"spread_in_%_of_r²SCAN's_distance": 4.2, "against_ZBL": "all stop the atoms closer together"}}, {"energy_eV": 10, "distance_Å": {"r²SCAN": 1.515, "LDA": 1.491, "PBE0": 1.522, "ωB97M-V": 1.526, "Hartree–Fock": 1.577, "MP2": 1.527, "CCSD(T)": 1.53, "ZBL": 1.613, "Kr–C": 1.619, "Molière": 1.695}, "formulas'_errors_in_%_of_r²SCAN's_distance": {"ZBL": 6.5, "Kr–C": 6.9, "Molière": 11.9}, "of_the_methods_but_Hartree–Fock": {"spread_in_%_of_r²SCAN's_distance": 2.5, "against_ZBL": "all stop the atoms closer together"}}, {"energy_eV": 30, "distance_Å": {"r²SCAN": 1.202, "LDA": 1.191, "PBE0": 1.205, "ωB97M-V": 1.207, "Hartree–Fock": 1.223, "MP2": 1.206, "CCSD(T)": 1.207, "ZBL": 1.271, "Kr–C": 1.292, "Molière": 1.378}, "formulas'_errors_in_%_of_r²SCAN's_distance": {"ZBL": 5.8, "Kr–C": 7.5, "Molière": 14.7}, "of_the_methods_but_Hartree–Fock": {"spread_in_%_of_r²SCAN's_distance": 1.3, "against_ZBL": "all stop the atoms closer together"}}, {"energy_eV": 100, "distance_Å": {"r²SCAN": 0.902, "LDA": 0.898, "PBE0": 0.903, "ωB97M-V": 0.904, "Hartree–Fock": 0.908, "MP2": 0.903, "CCSD(T)": 0.903, "ZBL": 0.945, "Kr–C": 0.965, "Molière": 1.048}, "formulas'_errors_in_%_of_r²SCAN's_distance": {"ZBL": 4.7, "Kr–C": 6.9, "Molière": 16.1}, "of_the_methods_but_Hartree–Fock": {"spread_in_%_of_r²SCAN's_distance": 0.6, "against_ZBL": "all stop the atoms closer together"}}, {"energy_eV": 300, "distance_Å": {"r²SCAN": 0.684, "LDA": 0.682, "PBE0": 0.684, "ωB97M-V": 0.685, "Hartree–Fock": 0.687, "MP2": 0.684, "CCSD(T)": 0.685, "ZBL": 0.691, "Kr–C": 0.707, "Molière": 0.768}, "formulas'_errors_in_%_of_r²SCAN's_distance": {"ZBL": 1.1, "Kr–C": 3.3, "Molière": 12.3}, "of_the_methods_but_Hartree–Fock": {"spread_in_%_of_r²SCAN's_distance": 0.4, "against_ZBL": "all stop the atoms closer together"}}, {"energy_eV": 1000, "distance_Å": {"r²SCAN": 0.4616, "LDA": 0.4605, "PBE0": 0.4614, "ωB97M-V": 0.4617, "Hartree–Fock": 0.4622, "MP2": 0.4617, "CCSD(T)": 0.4617, "ZBL": 0.4642, "Kr–C": 0.4748, "Molière": 0.5}, "formulas'_errors_in_%_of_r²SCAN's_distance": {"ZBL": 0.6, "Kr–C": 2.9, "Molière": 8.3}, "of_the_methods_but_Hartree–Fock": {"spread_in_%_of_r²SCAN's_distance": 0.3, "against_ZBL": "all stop the atoms closer together"}}, {"energy_eV": 3000, "distance_Å": {"r²SCAN": 0.3053, "LDA": 0.3049, "PBE0": 0.3053, "ωB97M-V": 0.3054, "Hartree–Fock": 0.3056, "MP2": 0.3054, "CCSD(T)": 0.3054, "ZBL": 0.3033, "Kr–C": 0.3081, "Molière": 0.31}, "formulas'_errors_in_%_of_r²SCAN's_distance": {"ZBL": -0.7, "Kr–C": 0.9, "Molière": 1.5}, "of_the_methods_but_Hartree–Fock": {"spread_in_%_of_r²SCAN's_distance": 0.2, "against_ZBL": "all stop the atoms farther apart"}}]}, "momentum_transfer_cross_section": {"about": "The classical scattering integral of 1 − cos θ over the impact area, at that energy in the centre-of-mass frame, by our own quadrature. A calculated curve counts only where it's positive, so the pair's attraction is left out. The nuclear stopping is the energy that the moving atom loses to one at rest, integrated over the impact area, and so is that area times half its loss in a head-on collision. It's for the elements' mean masses, and leaves out electronic stopping.", "values": [{"energy_eV": 100, "area_Å²": {"r²SCAN": 3.07, "LDA": 3.04, "PBE0": 3.08, "ωB97M-V": 3.08, "Hartree–Fock": 3.12, "MP2": 3.08, "CCSD(T)": 3.08, "ZBL": 3.38, "Kr–C": 3.53, "Molière": 4.12}, "formulas'_errors_in_%_of_r²SCAN's_area": {"ZBL": 10.1, "Kr–C": 14.9, "Molière": 34.0}, "nuclear_stopping": {"Mg on As": {"energy_in_the_laboratory_eV": 132, "eV_Å²": {"r²SCAN": 150.0, "ZBL": 166.0}}, "As on Mg": {"energy_in_the_laboratory_eV": 408, "eV_Å²": {"r²SCAN": 464.0, "ZBL": 511.0}}}}, {"energy_eV": 300, "area_Å²": {"r²SCAN": 1.78, "LDA": 1.77, "PBE0": 1.78, "ωB97M-V": 1.79, "Hartree–Fock": 1.79, "MP2": 1.78, "CCSD(T)": 1.78, "ZBL": 1.88, "Kr–C": 1.96, "Molière": 2.33}, "formulas'_errors_in_%_of_r²SCAN's_area": {"ZBL": 5.4, "Kr–C": 10.2, "Molière": 30.8}, "nuclear_stopping": {"Mg on As": {"energy_in_the_laboratory_eV": 397, "eV_Å²": {"r²SCAN": 262.0, "ZBL": 276.0}}, "As on Mg": {"energy_in_the_laboratory_eV": 1225, "eV_Å²": {"r²SCAN": 807.0, "ZBL": 851.0}}}}, {"energy_eV": 1000, "area_Å²": {"r²SCAN": 0.884, "LDA": 0.88, "PBE0": 0.884, "ωB97M-V": 0.885, "Hartree–Fock": 0.888, "MP2": 0.885, "CCSD(T)": 0.885, "ZBL": 0.889, "Kr–C": 0.931, "Molière": 1.07}, "formulas'_errors_in_%_of_r²SCAN's_area": {"ZBL": 0.6, "Kr–C": 5.3, "Molière": 21.1}, "nuclear_stopping": {"Mg on As": {"energy_in_the_laboratory_eV": 1324, "eV_Å²": {"r²SCAN": 433.0, "ZBL": 436.0}}, "As on Mg": {"energy_in_the_laboratory_eV": 4083, "eV_Å²": {"r²SCAN": 1340.0, "ZBL": 1340.0}}}}, {"energy_eV": 3000, "area_Å²": {"r²SCAN": 0.404, "LDA": 0.402, "PBE0": 0.403, "ωB97M-V": 0.404, "Hartree–Fock": 0.405, "MP2": 0.404, "CCSD(T)": 0.404, "ZBL": 0.403, "Kr–C": 0.419, "Molière": 0.446}, "formulas'_errors_in_%_of_r²SCAN's_area": {"ZBL": -0.2, "Kr–C": 3.9, "Molière": 10.4}, "nuclear_stopping": {"Mg on As": {"energy_in_the_laboratory_eV": 3973, "eV_Å²": {"r²SCAN": 593.0, "ZBL": 592.0}}, "As on Mg": {"energy_in_the_laboratory_eV": 12248, "eV_Å²": {"r²SCAN": 1830.0, "ZBL": 1830.0}}}}]}, "electronic_states": {"about": "In r²SCAN. The screening is the energy as a share of the bare nuclei's repulsion. The spin is the excess of electrons with one spin over those with the other, or 2S. Where S² is well over S(S + 1), the determinant mixes several spin states, and its spin needn't be the true ground state's. Other methods' spins are given where their lowest configuration's differs. A dipole is positive if the second atom's end is. The next configuration's energy is over the lowest's, and is given only where one that was run lies within 1 eV. It has to differ in its numbers of σ, π, δ or φ electrons, or of doubly filled orbitals.", "values": [{"distance_Å": 0.2, "screening": 0.266, "electrons": "20 σ, 20 π, 5 δ", "spin": 3, "S²": 3.75, "highest_filled_level_eV": -2.63, "dipole_D": -0.32, "next_configuration_eV": 0.17, "starts_tried": 17}, {"distance_Å": 0.25, "screening": 0.21, "electrons": "21 σ, 20 π, 4 δ", "spin": 1, "S²": 0.75, "highest_filled_level_eV": -3.64, "dipole_D": -0.71, "starts_tried": 11}, {"distance_Å": 0.3, "screening": 0.165, "electrons": "21 σ, 20 π, 4 δ", "spin": 1, "S²": 0.75, "highest_filled_level_eV": -3.25, "dipole_D": -0.15, "starts_tried": 10}, {"distance_Å": 0.35, "screening": 0.13, "electrons": "21 σ, 20 π, 4 δ", "spin": 1, "S²": 0.75, "highest_filled_level_eV": -2.89, "dipole_D": 0.48, "starts_tried": 8}, {"distance_Å": 0.4, "screening": 0.104, "electrons": "21 σ, 20 π, 4 δ", "spin": 1, "S²": 0.76, "highest_filled_level_eV": -2.94, "dipole_D": 0.66, "starts_tried": 8}, {"distance_Å": 0.45, "screening": 0.0847, "electrons": "21 σ, 20 π, 4 δ", "spin": 1, "S²": 0.76, "highest_filled_level_eV": -3.48, "dipole_D": 0.83, "starts_tried": 6}, {"distance_Å": 0.5, "screening": 0.0701, "electrons": "21 σ, 20 π, 4 δ", "spin": 1, "S²": 0.76, "highest_filled_level_eV": -4.58, "dipole_D": 0.51, "starts_tried": 5}, {"distance_Å": 0.6, "screening": 0.0494, "electrons": "21 σ, 20 π, 4 δ", "spin": 1, "S²": 0.76, "highest_filled_level_eV": -6.42, "dipole_D": -1.09, "starts_tried": 5}, {"distance_Å": 0.7, "screening": 0.0339, "electrons": "21 σ, 20 π, 4 δ", "spin": 1, "S²": 0.76, "highest_filled_level_eV": -6.04, "dipole_D": -0.68, "starts_tried": 6}, {"distance_Å": 0.8, "screening": 0.023, "electrons": "21 σ, 20 π, 4 δ", "spin": 1, "S²": 0.76, "highest_filled_level_eV": -6.06, "dipole_D": -0.94, "starts_tried": 6}, {"distance_Å": 0.9, "screening": 0.016, "electrons": "21 σ, 20 π, 4 δ", "spin": 1, "S²": 0.76, "highest_filled_level_eV": -6.07, "dipole_D": -1.27, "starts_tried": 6}, {"distance_Å": 1.0, "screening": 0.0114, "electrons": "21 σ, 20 π, 4 δ", "spin": 1, "S²": 0.76, "highest_filled_level_eV": -6.05, "dipole_D": -1.55, "starts_tried": 6}, {"distance_Å": 1.1, "screening": 0.00843, "electrons": "21 σ, 20 π, 4 δ", "spin": 1, "S²": 0.76, "highest_filled_level_eV": -6.01, "dipole_D": -1.82, "starts_tried": 6}, {"distance_Å": 1.2, "screening": 0.00635, "electrons": "21 σ, 20 π, 4 δ", "spin": 1, "S²": 0.76, "highest_filled_level_eV": -6.01, "dipole_D": -2.14, "starts_tried": 6}, {"distance_Å": 1.3, "screening": 0.00483, "electrons": "21 σ, 20 π, 4 δ", "spin": 1, "S²": 0.76, "highest_filled_level_eV": -5.83, "dipole_D": -2.57, "next_configuration_eV": 0.94, "starts_tried": 7}, {"distance_Å": 1.4, "screening": 0.00368, "electrons": "21 σ, 20 π, 4 δ", "spin": 1, "S²": 0.76, "highest_filled_level_eV": -5.54, "dipole_D": -3.12, "next_configuration_eV": 0.53, "starts_tried": 8}, {"distance_Å": 1.5, "screening": 0.00278, "electrons": "21 σ, 20 π, 4 δ", "spin": 1, "S²": 0.76, "highest_filled_level_eV": -5.26, "dipole_D": -3.73, "next_configuration_eV": 0.11, "starts_tried": 11}, {"distance_Å": 1.6, "screening": 0.00199, "electrons": "22 σ, 19 π, 4 δ", "spin": 1, "S²": 0.81, "highest_filled_level_eV": -5.31, "dipole_D": -3.2, "next_configuration_eV": 0.29, "starts_tried": 12}, {"distance_Å": 1.8, "screening": 0.000838, "electrons": "22 σ, 19 π, 4 δ", "spin": 1, "S²": 0.82, "highest_filled_level_eV": -4.82, "dipole_D": -4.1, "next_configuration_eV": 0.98, "starts_tried": 12}, {"distance_Å": 2.0, "screening": 0.000175, "electrons": "22 σ, 19 π, 4 δ", "spin": 1, "S²": 0.84, "highest_filled_level_eV": -4.48, "dipole_D": -4.65, "spin_in_other_methods": {"Hartree–Fock": 3}, "next_configuration_eV": 0.68, "starts_tried": 13}, {"distance_Å": 2.2, "screening": -0.000142, "electrons": "22 σ, 19 π, 4 δ", "spin": 1, "S²": 0.89, "highest_filled_level_eV": -4.24, "dipole_D": -4.94, "spin_in_other_methods": {"Hartree–Fock": 3, "MP2": 3}, "next_configuration_eV": 0.19, "starts_tried": 14}, {"distance_Å": 2.4, "screening": -0.000314, "electrons": "23 σ, 18 π, 4 δ", "spin": 3, "S²": 3.76, "highest_filled_level_eV": -4.23, "dipole_D": -1.3, "spin_in_other_methods": {"LDA": 1}, "next_configuration_eV": 0.18, "starts_tried": 14}]}, "convergence_with_the_basis": [{"distance_Å": 0.3, "r²SCAN_eV": {"double_zeta": 3169.4, "triple_zeta": 3131.3, "quadruple_zeta": 3128.5}, "triple_over_quadruple_in_%": 0.1}, {"distance_Å": 0.7, "r²SCAN_eV": {"double_zeta": 277.5, "triple_zeta": 276.1, "quadruple_zeta": 276.0}, "triple_over_quadruple_in_%": 0.1}, {"distance_Å": 1.2, "r²SCAN_eV": {"double_zeta": 30.32, "triple_zeta": 30.18, "quadruple_zeta": 30.12}, "triple_over_quadruple_in_%": 0.2}, {"distance_Å": 1.8, "r²SCAN_eV": {"double_zeta": 2.637, "triple_zeta": 2.655, "quadruple_zeta": 2.644}, "triple_over_quadruple_in_%": 0.4}], "against_VASP": {"about": "How close VASP's PAW files can come. These are other runs than those above: r²SCAN without spin and with Fermi smearing of 0.3 eV, for the pair and its atoms, so that both codes treat spin and occupations alike. The values are free energies. VASP had its PBE-made files, a cubic box of 11 Å and the stated cutoff. Its error is against PySCF with all electrons, and includes those of its frozen cores, its overlapping spheres, its cutoff and its box, and that of PySCF's basis. The box's reached 3.5% in tests with Cs, at 3 eV. VASP's error is given as a percentage only where the all-electron repulsion is over 3 eV. A null is a run that didn't converge or finish, as VASP's may not where its spheres overlap far.", "values": [{"distance_Å": 0.8, "all_electrons_eV": 163.0, "VASP_eV": {"Mg and As at 400 eV": 75.37, "Mg_pv and As_d at 500 eV": 216.5, "Mg_sv_GW and As_sv_GW at 900 eV": 191.3}, "error_in_%": {"Mg and As at 400 eV": -53.8, "Mg_pv and As_d at 500 eV": 32.9, "Mg_sv_GW and As_sv_GW at 900 eV": 17.4}}, {"distance_Å": 0.9, "all_electrons_eV": 100.2, "VASP_eV": {"Mg and As at 400 eV": 58.2, "Mg_pv and As_d at 500 eV": 123.0, "Mg_sv_GW and As_sv_GW at 900 eV": 107.9}, "error_in_%": {"Mg and As at 400 eV": -41.9, "Mg_pv and As_d at 500 eV": 22.8, "Mg_sv_GW and As_sv_GW at 900 eV": 7.7}}, {"distance_Å": 1.0, "all_electrons_eV": 64.22, "VASP_eV": {"Mg and As at 400 eV": 44.88, "Mg_pv and As_d at 500 eV": 70.42, "Mg_sv_GW and As_sv_GW at 900 eV": 65.78}, "error_in_%": {"Mg and As at 400 eV": -30.1, "Mg_pv and As_d at 500 eV": 9.7, "Mg_sv_GW and As_sv_GW at 900 eV": 2.4}}, {"distance_Å": 1.1, "all_electrons_eV": 42.73, "VASP_eV": {"Mg and As at 400 eV": 34.28, "Mg_pv and As_d at 500 eV": 42.3, "Mg_sv_GW and As_sv_GW at 900 eV": 43.0}, "error_in_%": {"Mg and As at 400 eV": -19.8, "Mg_pv and As_d at 500 eV": -1.0, "Mg_sv_GW and As_sv_GW at 900 eV": 0.6}}, {"distance_Å": 1.2, "all_electrons_eV": 29.16, "VASP_eV": {"Mg and As at 400 eV": 25.73, "Mg_pv and As_d at 500 eV": 27.56, "Mg_sv_GW and As_sv_GW at 900 eV": 29.28}, "error_in_%": {"Mg and As at 400 eV": -11.8, "Mg_pv and As_d at 500 eV": -5.5, "Mg_sv_GW and As_sv_GW at 900 eV": 0.4}}, {"distance_Å": 1.3, "all_electrons_eV": 20.12, "VASP_eV": {"Mg and As at 400 eV": 18.84, "Mg_pv and As_d at 500 eV": 19.3, "Mg_sv_GW and As_sv_GW at 900 eV": 20.22}, "error_in_%": {"Mg and As at 400 eV": -6.4, "Mg_pv and As_d at 500 eV": -4.1, "Mg_sv_GW and As_sv_GW at 900 eV": 0.5}}, {"distance_Å": 1.4, "all_electrons_eV": 13.79, "VASP_eV": {"Mg and As at 400 eV": 13.35, "Mg_pv and As_d at 500 eV": 13.77, "Mg_sv_GW and As_sv_GW at 900 eV": 13.87}, "error_in_%": {"Mg and As at 400 eV": -3.2, "Mg_pv and As_d at 500 eV": -0.1, "Mg_sv_GW and As_sv_GW at 900 eV": 0.6}}, {"distance_Å": 1.5, "all_electrons_eV": 9.179, "VASP_eV": {"Mg and As at 400 eV": 9.041, "Mg_pv and As_d at 500 eV": 9.474, "Mg_sv_GW and As_sv_GW at 900 eV": 9.235}, "error_in_%": {"Mg and As at 400 eV": -1.5, "Mg_pv and As_d at 500 eV": 3.2, "Mg_sv_GW and As_sv_GW at 900 eV": 0.6}}, {"distance_Å": 1.6, "all_electrons_eV": 5.757, "VASP_eV": {"Mg and As at 400 eV": 5.718, "Mg_pv and As_d at 500 eV": 6.015, "Mg_sv_GW and As_sv_GW at 900 eV": 5.792}, "error_in_%": {"Mg and As at 400 eV": -0.7, "Mg_pv and As_d at 500 eV": 4.5, "Mg_sv_GW and As_sv_GW at 900 eV": 0.6}}, {"distance_Å": 1.8, "all_electrons_eV": 1.394, "VASP_eV": {"Mg and As at 400 eV": 1.396, "Mg_pv and As_d at 500 eV": 1.463, "Mg_sv_GW and As_sv_GW at 900 eV": 1.411}}, {"distance_Å": 2.0, "all_electrons_eV": -0.761, "VASP_eV": {"Mg and As at 400 eV": -0.754, "Mg_pv and As_d at 500 eV": -0.736, "Mg_sv_GW and As_sv_GW at 900 eV": -0.747}}]}, "notes_on_the_results": {"doubts": ["At 0.2, 2.2 Å a coupled-cluster amplitude is over 0.25, so one determinant describes the pair poorly, and MP2 and CCSD(T) are less sure there."]}, "run_times": ["a free atom's levels in PySCF, in r²SCAN and then Hartree–Fock, to choose its frozen core, 2 runs (1 atoms): 2 to 3 s each on 16 vCPUs (AMD EPYC, Intel Xeon).", "all-electron runs of a free atom in PySCF: a search of its configurations in r²SCAN, and then LDA, PBE0, ωB97M-V, Hartree–Fock, MP2 and CCSD(T), 2 runs (1 atoms): 10 to 35 s each on 16 vCPUs (AMD EPYC).", "all-electron runs of the pair at each distance in PySCF: a search of its configurations in r²SCAN, and then LDA, PBE0, ωB97M-V, Hartree–Fock, MP2 and CCSD(T) (2 atoms): 1,664 s on 32 vCPUs (AMD EPYC).", "a search of the pair's configurations, in all-electron Hartree–Fock in PySCF (2 atoms): 397 s on 16 vCPUs (AMD EPYC).", "all-electron r²SCAN single points without spin in PySCF, of the pair and its atoms (2 atoms): 70 s on 16 vCPUs (AMD EPYC)."]}